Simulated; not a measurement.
{"formula": "YFeO3", "space_group": "Pnma", "property": "the optical frequencies, with the atoms that move in each", "method": {"name": "lattice dynamics at Γ, starting from the crystal as relaxed in BEEF-vdW", "program": "VASP 6.6.1", "run_in": "BEEF-vdW", "as_run": ["VASP calculated the vibrations at Γ from displacements in BEEF-vdW, for the relaxed crystal, in its magnetic order."], "in_general": "The harmonic frequencies at the zone centre of the primitive cell are calculated in the ground state's own method and magnetic order, for a metal or an insulator. They leave out the longitudinal shift, anharmonicity and the rest of the zone, so they can't show that a crystal is stable. Against 15 or more crystals' measurements, r²SCAN's and HSE06's highest frequency was typically 2 or 3% off, more if soft. Our DFT code gives the force constants, or VASP the forces on displaced atoms, from which our own scripts take them. The scripts impose the crystal's symmetry and the acoustic sum rule, and find the modes."}, "notes": ["VASP calculated the vibrations at Γ from displacements in BEEF-vdW, for the relaxed crystal, in its magnetic order."], "structure": {"cell": {"a": 5.667, "b": 7.7, "c": 5.313}, "sites": [["Y", "4c", 0.071, 0.25, 0.4784], ["Fe", "4a", 0, 0, 0], ["O", "4c", 0.4576, 0.25, 0.616], ["O", "8d", 0.1943, 0.5595, 0.6932]], "relaxed_in": "BEEF-vdW", "starting_structure": "a measured one from the Crystallography Open Database"}, "values": {"lowest_optical_vibration_at_Γ_in_cm⁻¹": 80, "highest_vibration_at_Γ_without_the_longitudinal_shift_in_cm⁻¹": 550}, "notes_on_the_results": {"notes": ["Optical vibrations at Γ in cm⁻¹, each with the element that has the largest share of its kinetic energy: 80 (61% Y), 104 (63% Y), 113 (57% Y), 135 (94% Y), 137 (86% Fe), 139 (94% Y), 142 (60% O), 147 (74% Fe), 147 (89% Y), 159 (69% Y), 167 (79% Y), 169 (85% Fe), 172 (72% Fe), 185 (45% Y), 195 (47% Fe), 195 (59% O), 201 (84% Fe), 204 (96% Y), 215 (50% O), 252 (74% Fe), 254 (79% O), 259 (79% O), 265 (57% Fe), 276 (68% Fe), 277 (89% Fe), 288 (62% O), 301 (86% O), 301 (96% O), 301 (89% O), 309 (98% O), 317 (96% O), 318 (99% O), 322 (81% O), 324 (41% Fe), 333 (58% Fe), 333 (96% O), 334 (100% O), 337 (99% O), 355 (97% O), 375 (82% O), 393 (86% O), 410 (97% O), 416 (98% O), 440 (99% O), 442 (100% O), 466 (98% O), 468 (100% O), 473 (99% O), 474 (98% O), 482 (98% O), 482 (99% O), 503 (86% O), 512 (97% O), 516 (100% O), 518 (94% O), 532 (100% O), 550 (100% O). In a polar crystal these are the transverse frequencies.", "Each element's frequency in cm⁻¹, if one of its atoms moved in every primitive cell, all in step, with the other atoms held, as a root mean square over sites and directions: Y 183, Fe 227 and O 385. The root mean square of all the frequencies at Γ, with the three acoustic ones as zero, is 326 cm⁻¹."]}, "run_times": {"this_calculation": ["VASP, BEEF-vdW forces in one displaced cell for Γ phonons, 20 runs (20 atoms, 96 k-points, spin-polarised): 12 to 32 min each on 16 vCPUs, summing to 7.5 h."]}}